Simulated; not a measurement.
{"material": "amorphous BeO on monolayer MoS₂", "family": "amorphous insulators on monolayer channels", "design": {"channel": "MoS2", "host": "Be", "guest": null, "share": 0.3, "nitrogen": 0}, "what": "one periodic stack of amorphous BeO and monolayer MoS₂, with two interfaces", "formula": "Be84Mo12H8O88S24", "method": "A stack is periodic, with one perfect trigonal prismatic sheet of 12 formula units between the two faces of a film of the insulator. The film was melted and quenched alone by the learned potential PET-MAD, with every mass set to 25 u, and four hydrogens on each face, which extra anions balance (two H₂O in an oxide). Restraints kept it within 21 Å, the anions apart, and each hydrogen on an anion near its face. That potential, with D3's dispersion, laid the sheet on the film and set the stack's height. Then r²SCAN+rVV10 relaxed its atoms for up to about eight steps at Γ, and r²SCAN at one other k-point lined up the sheet and the film's middle by the potentials at their atoms. The insulator's edges are medians over 6 cells of the glass alone, which PET-MAD quenched and r²SCAN relaxed. They are from PBE0 with 1/ε∞ of exact exchange, in one snapshot of PET-MAD's zero-point and 300 K vibrations. The sheet is cut from the 2H crystal, as r²SCAN+rVV10 relaxes that. Its edges are the free sheet's in HSE06, each moved as spin–orbit coupling moves r²SCAN's. The code is our DFT code, but for the crystal, the spin–orbit shifts and the glass's ε∞, which are VASP's.", "check_against_measurements": {"summary": "This method failed its check, against 20 barriers for holes by photoemission on MoS₂ and WS₂ of one or more layers. A change of insulator was 1.31 eV off (root mean square), where 0.5 was allowed and predicting no change gives 1.28. The values were 1.0 eV off, and the worst, one each of TiO₂ and ZnO, 2.5 eV. Three changes of channel on silica were 0.95 eV off, against 0.57. Six conduction edges by internal photoemission were from 0.4 eV too low to 1.4 eV too high. These figures are from before hydrogen was tethered to the anions in the melt. The channel's gap, which the barrier for electrons subtracts, is unchecked, as are the density, the permittivity and the bonds.", "properties": {}}, "caveats": ["The barriers rest on the dipoles of the film's faces, which the potential and the assumed amount of hydrogen set, and the standard errors leave that out. The potential feels no long-range field, and nothing keeps a film unpolarised. So a stack's barriers are for the film's middle, between faces whose own can differ by 2 eV. An insulator that is grown on a sheet may meet it quite differently, and its screening of the sheet's gap isn't included.", "A stack has a gap if r²SCAN gives it over 0.3 eV at its one k-point. The others are averaged in, and the mean is unsound if they are the majority.", "By our own rule, a cell is partly crystallised if its cations' strongest Bragg peak is over half a perfect crystal's. Glassy ones have 0.15 to 0.4 of it, and some lie between.", "The hybrid's gaps of these glasses can miss those of real films by about 2 eV either way. Silica's is 9.9 eV against a measured 8.9 (Afanas'ev and Stesmans, 2000).", "The quick quench leaves defects in some films, such as molecules of water, or silicon with under four anions."], "this_stack": {"electron_barrier_ev": 4.044, "hole_barrier_ev": 2.202, "r2scan_gap_at_one_k_point_ev": 1.964}, "mean_of_all_stacks": {"electron_barrier_ev": 4.102, "hole_barrier_ev": 2.145, "percent_with_a_gap": 100.0}, "partly_crystallised": false, "strongest_bragg_peak_of_the_cations": 0.198, "closest_pair_across_without_hydrogen": {"atoms": "S–Be", "angstrom": 2.51}, "hydrogens_on_no_anion": 0, "oxygens_with_two_or_more_hydrogens": 0, "quench_ps": 15.3, "structure_from_learned_potential": {"lattice_angstrom": [[11.0, 0.0, 0.0], [-5.5, 9.526, 0.0], [0.0, 0.0, 22.518]], "sites_fractional": [["Mo", 0.1735, 0.6715, 0.0464], ["S", 0.8405, 0.3387, 0.9781], ["S", 0.8394, 0.3374, 0.1162], ["Mo", 0.3394, 0.005, 0.0457], ["S", 0.0061, 0.6703, 0.9778], ["S", 0.0079, 0.6724, 0.116], ["Mo", 0.173, 0.1714, 0.0464], ["S", 0.8397, 0.8366, 0.9785], ["S", 0.841, 0.8387, 0.1161], ["Mo", 0.3403, 0.5058, 0.0472], ["S", 0.0067, 0.1724, 0.9778], ["S", 0.0067, 0.1715, 0.1161], ["Mo", 0.5064, 0.8378, 0.0455], ["S", 0.1739, 0.5044, 0.9781], ["S", 0.1735, 0.506, 0.1163], ["Mo", 0.507, 0.3389, 0.0477], ["S", 0.1726, 0.0052, 0.9768], ["S", 0.174, 0.0052, 0.1145], ["Mo", 0.6732, 0.6713, 0.0475], ["S", 0.341, 0.34, 0.9786], ["S", 0.3391, 0.3382, 0.1161], ["Mo", 0.8396, 0.0049, 0.0466], ["S", 0.5073, 0.6707, 0.9775], ["S", 0.5068, 0.6731, 0.116], ["Mo", 0.6733, 0.1717, 0.0467], ["S", 0.3394, 0.8381, 0.9765], ["S", 0.3413, 0.8395, 0.1144], ["Mo", 0.8405, 0.5047, 0.0476], ["S", 0.5071, 0.1737, 0.9786], ["S", 0.5058, 0.1707, 0.1156], ["Mo", 0.0076, 0.838, 0.0465], ["S", 0.6744, 0.5051, 0.9791], ["S", 0.6736, 0.5053, 0.1169], ["Mo", 0.0067, 0.3383, 0.0473], ["S", 0.6732, 0.0059, 0.9772], ["S", 0.6709, 0.0032, 0.1145], ["Be", 0.7571, 0.0907, 0.4821], ["O", 0.4005, 0.5062, 0.3411], ["Be", 0.166, 0.0956, 0.5993], ["O", 0.5293, 0.5008, 0.5349], ["Be", 0.1884, 0.9539, 0.3805], ["O", 0.0439, 0.9047, 0.3534], ["Be", 0.3376, 0.9503, 0.432], ["O", 0.9189, 0.0301, 0.758], ["Be", 0.7954, 0.854, 0.2961], ["Be", 0.1084, 0.3696, 0.6819], ["O", 0.555, 0.9628, 0.8258], ["Be", 0.0185, 0.4446, 0.4891], ["Be", 0.3924, 0.8112, 0.5247], ["O", 0.2661, 0.4126, 0.5441], ["Be", 0.9204, 0.3708, 0.8214], ["O", 0.8943, 0.4921, 0.8045], ["Be", 0.0757, 0.9067, 0.494], ["Be", 0.9103, 0.13, 0.8218], ["O", 0.8304, 0.985, 0.6492], ["Be", 0.6218, 0.2919, 0.3283], ["Be", 0.8376, 0.0511, 0.3883], ["Be", 0.9553, 0.4634, 0.6104], ["Be", 0.5313, 0.3891, 0.7533], ["O", 0.8205, 0.9811, 0.8561], ["Be", 0.9521, 0.9437, 0.3985], ["O", 0.803, 0.897, 0.365], ["O", 0.6478, 0.8349, 0.7609], ["Be", 0.1593, 0.8819, 0.7775], ["O", 0.3475, 0.0002, 0.7797], ["O", 0.6784, 0.5327, 0.6337], ["O", 0.4545, 0.5894, 0.6327], ["O", 0.8205, 0.3726, 0.6489], ["Be", 0.8296, 0.8619, 0.6108], ["Be", 0.709, 0.0307, 0.6358], ["O", 0.0049, 0.6306, 0.3189], ["Be", 0.0501, 0.2702, 0.4004], ["O", 0.2178, 0.9891, 0.4501], ["Be", 0.9641, 0.0979, 0.6893], ["O", 0.3786, 0.3257, 0.6282], ["Be", 0.6719, 0.8235, 0.4066], ["Be", 0.0604, 0.0854, 0.7923], ["Be", 0.4183, 0.3835, 0.322], ["O", 0.9217, 0.3674, 0.2716], ["O", 0.1216, 0.1415, 0.6584], ["Be", 0.2505, 0.4901, 0.3325], ["Be", 0.2991, 0.1235, 0.7934], ["Be", 0.7976, 0.7214, 0.4615], ["Be", 0.0377, 0.7076, 0.677], ["Be", 0.4671, 0.0337, 0.8217], ["O", 0.367, 0.2745, 0.4636], ["O", 0.0842, 0.4628, 0.8316], ["Be", 0.4583, 0.0251, 0.3194], ["O", 0.002, 0.1054, 0.417], ["O", 0.8307, 0.213, 0.8231], ["O", 0.3977, 0.7951, 0.7358], ["O", 0.7974, 0.6215, 0.5227], ["Be", 0.8246, 0.2496, 0.6856], ["O", 0.1176, 0.0694, 0.5278], ["O", 0.2217, 0.7864, 0.2445], ["O", 0.4811, 0.7413, 0.5318], ["O", 0.2534, 0.406, 0.71], ["O", 0.8648, 0.1932, 0.3625], ["Be", 0.0425, 0.9702, 0.2872], ["O", 0.6457, 0.6951, 0.4452], ["Be", 0.6169, 0.9505, 0.2612], ["O", 0.3165, 0.945, 0.3638], ["Be", 0.5247, 0.8542, 0.7789], ["Be", 0.5526, 0.7479, 0.5928], ["Be", 0.9796, 0.0543, 0.4884], ["O", 0.6851, 0.3471, 0.5453], ["Be", 0.3084, 0.1409, 0.2595], ["O", 0.7372, 0.209, 0.4576], ["O", 0.1198, 0.3419, 0.3355], ["Be", 0.0531, 0.586, 0.8198], ["O", 0.3532, 0.2023, 0.8568], ["O", 0.5898, 0.1418, 0.3538], ["O", 0.8851, 0.1024, 0.5178], ["Be", 0.4638, 0.6045, 0.3959], ["Be", 0.5128, 0.2639, 0.8592], ["Be", 0.8173, 0.014, 0.241], ["Be", 0.6983, 0.8614, 0.6909], ["Be", 0.7985, 0.8967, 0.7964], ["Be", 0.6829, 0.6145, 0.5718], ["O", 0.9374, 0.0102, 0.2704], ["Be", 0.2626, 0.942, 0.2486], ["O", 0.5233, 0.5308, 0.7416], ["Be", 0.1548, 0.4584, 0.5695], ["O", 0.1376, 0.0081, 0.7916], ["Be", 0.2343, 0.4934, 0.4811], ["Be", 0.3223, 0.9493, 0.6102], ["Be", 0.5542, 0.1137, 0.6771], ["Be", 0.6834, 0.3985, 0.664], ["O", 0.406, 0.0782, 0.2605], ["Be", 0.5761, 0.5782, 0.6716], ["Be", 0.359, 0.4271, 0.7613], ["O", 0.1672, 0.005, 0.2496], ["O", 0.1619, 0.8163, 0.713], ["Be", 0.3749, 0.4083, 0.4942], ["O", 0.3851, 0.5358, 0.4545], ["Be", 0.7445, 0.3384, 0.4845], ["O", 0.579, 0.1804, 0.8464], ["Be", 0.9311, 0.6318, 0.4765], ["Be", 0.6541, 0.6887, 0.757], ["Be", 0.6761, 0.1198, 0.8354], ["O", 0.896, 0.6341, 0.7102], ["O", 0.297, 0.8237, 0.5726], ["Be", 0.5305, 0.8909, 0.4289], ["Be", 0.3106, 0.5318, 0.6637], ["O", 0.7136, 0.7273, 0.6904], ["O", 0.9294, 0.8837, 0.4663], ["O", 0.6473, 0.4069, 0.4483], ["O", 0.6968, 0.7603, 0.5766], ["Be", 0.1544, 0.6775, 0.2978], ["Be", 0.46, 0.8575, 0.676], ["O", 0.171, 0.5799, 0.5185], ["O", 0.902, 0.479, 0.4674], ["Be", 0.7732, 0.2525, 0.2501], ["O", 0.261, 0.635, 0.3212], ["Be", 0.6927, 0.2602, 0.5955], ["Be", 0.9043, 0.4703, 0.3135], ["Be", 0.8186, 0.5069, 0.7514], ["O", 0.121, 0.7508, 0.8262], ["O", 0.0743, 0.2136, 0.8276], ["Be", 0.5245, 0.6461, 0.4951], ["O", 0.3656, 0.2685, 0.7459], ["Be", 0.9453, 0.7044, 0.571], ["O", 0.5039, 0.3287, 0.3518], ["Be", 0.4027, 0.4508, 0.5879], ["Be", 0.4132, 0.7634, 0.3291], ["Be", 0.3219, 0.8892, 0.7266], ["Be", 0.934, 0.7164, 0.3461], ["O", 0.0559, 0.7578, 0.5145], ["O", 0.1666, 0.4966, 0.6376], ["O", 0.5626, 0.2364, 0.6407], ["O", 0.7808, 0.3943, 0.3578], ["O", 0.5535, 0.4209, 0.8454], ["O", 0.6669, 0.3974, 0.7339], ["Be", 0.6503, 0.4526, 0.5151], ["Be", 0.9701, 0.291, 0.3139], ["O", 0.0937, 0.3827, 0.4497], ["O", 0.6856, 0.1105, 0.695], ["O", 0.4173, 0.9718, 0.6661], ["O", 0.4199, 0.8996, 0.4659], ["O", 0.7411, 0.1013, 0.2401], ["Be", 0.5001, 0.3258, 0.42], ["Be", 0.7919, 0.4866, 0.4118], ["O", 0.7281, 0.1384, 0.5846], ["O", 0.688, 0.8623, 0.2531], ["Be", 0.3824, 0.3549, 0.8554], ["Be", 0.1589, 0.3744, 0.8311], ["Be", 0.1493, 0.6986, 0.5536], ["O", 0.7757, 0.7355, 0.8059], ["Be", 0.2486, 0.1311, 0.483], ["O", 0.2978, 0.0721, 0.5987], ["O", 0.5026, 0.7655, 0.3845], ["O", 0.3206, 0.4367, 0.8274], ["O", 0.9793, 0.3692, 0.5606], ["Be", 0.8148, 0.6759, 0.666], ["Be", 0.42, 0.2154, 0.6185], ["Be", 0.8812, 0.2066, 0.5602], ["O", 0.8262, 0.7242, 0.2978], ["O", 0.5812, 0.8645, 0.6429], ["Be", 0.737, 0.2168, 0.3861], ["O", 0.4784, 0.8977, 0.2921], ["O", 0.322, 0.2855, 0.2697], ["O", 0.6922, 0.9687, 0.4361], ["O", 0.926, 0.7957, 0.6187], ["O", 0.6582, 0.2972, 0.2556], ["O", 0.9631, 0.2504, 0.6904], ["O", 0.869, 0.6567, 0.4131], ["Be", 0.2723, 0.2668, 0.6835], ["O", 0.0225, 0.6292, 0.6078], ["H", 0.5689, 0.221, 0.2408], ["H", 0.2345, 0.2861, 0.2672], ["H", 0.8026, 0.6658, 0.2633], ["H", 0.3138, 0.795, 0.2403], ["H", 0.634, 0.5126, 0.8519], ["H", 0.1419, 0.7851, 0.8663], ["H", 0.8546, 0.7239, 0.7961], ["H", 0.845, 0.9525, 0.8921]]}, "structure_after_r2scan": {"lattice_angstrom": [[11.0, 0.0, 0.0], [-5.5, 9.526, 0.0], [0.0, 0.0, 22.518]], "sites_fractional": [["Mo", 0.1779, 0.7691, 0.0488], ["S", 0.8461, 0.4384, 0.9787], ["S", 0.8452, 0.4356, 0.118], ["Mo", 0.3444, 0.1036, 0.048], ["S", 0.0112, 0.7712, 0.9804], ["S", 0.0124, 0.768, 0.1196], ["Mo", 0.1782, 0.2697, 0.0487], ["S", 0.8464, 0.9355, 0.984], ["S", 0.8448, 0.9382, 0.1203], ["Mo", 0.3452, 0.6036, 0.0483], ["S", 0.011, 0.2688, 0.9793], ["S", 0.0127, 0.2715, 0.1187], ["Mo", 0.5118, 0.9366, 0.0479], ["S", 0.1785, 0.6035, 0.9788], ["S", 0.1782, 0.6021, 0.1176], ["Mo", 0.5121, 0.4374, 0.049], ["S", 0.1754, 0.1011, 0.9798], ["S", 0.1813, 0.1066, 0.1188], ["Mo", 0.6772, 0.7692, 0.051], ["S", 0.3452, 0.436, 0.9792], ["S", 0.345, 0.4372, 0.1181], ["Mo", 0.8453, 0.1046, 0.0499], ["S", 0.5138, 0.77, 0.9794], ["S", 0.5092, 0.7703, 0.1187], ["Mo", 0.6792, 0.2705, 0.0477], ["S", 0.3441, 0.9362, 0.9786], ["S", 0.3448, 0.937, 0.1171], ["Mo", 0.8452, 0.6034, 0.0494], ["S", 0.5126, 0.2713, 0.9795], ["S", 0.5121, 0.2697, 0.1175], ["Mo", 0.0135, 0.937, 0.0515], ["S", 0.6791, 0.6053, 0.9804], ["S", 0.678, 0.6019, 0.1195], ["Mo", 0.012, 0.4365, 0.0483], ["S", 0.6806, 0.1029, 0.979], ["S", 0.6761, 0.1046, 0.1167], ["Be", 0.7553, 0.0683, 0.4816], ["O", 0.3942, 0.4791, 0.3402], ["Be", 0.166, 0.0767, 0.5987], ["O", 0.5307, 0.4818, 0.5345], ["Be", 0.188, 0.9309, 0.379], ["O", 0.0458, 0.8852, 0.3509], ["Be", 0.3371, 0.9281, 0.4306], ["O", 0.9177, 0.015, 0.7574], ["Be", 0.7951, 0.8303, 0.2954], ["Be", 0.1092, 0.3545, 0.6814], ["O", 0.5547, 0.9489, 0.8259], ["Be", 0.0205, 0.4254, 0.4882], ["Be", 0.3926, 0.7917, 0.5242], ["O", 0.2681, 0.3945, 0.5443], ["Be", 0.9183, 0.3578, 0.8228], ["O", 0.8931, 0.4794, 0.8059], ["Be", 0.0767, 0.8864, 0.4924], ["Be", 0.9053, 0.1172, 0.8201], ["O", 0.8304, 0.9676, 0.6483], ["Be", 0.6192, 0.2693, 0.327], ["Be", 0.8366, 0.0294, 0.3869], ["Be", 0.9533, 0.4452, 0.6093], ["Be", 0.534, 0.3741, 0.7579], ["O", 0.8123, 0.9685, 0.8545], ["Be", 0.9546, 0.9241, 0.3966], ["O", 0.8041, 0.8755, 0.364], ["O", 0.6469, 0.8201, 0.7599], ["Be", 0.156, 0.8664, 0.7775], ["O", 0.3484, 0.9872, 0.7814], ["O", 0.6794, 0.5158, 0.6336], ["O", 0.4564, 0.5717, 0.6325], ["O", 0.821, 0.3556, 0.6488], ["Be", 0.8309, 0.845, 0.61], ["Be", 0.7087, 0.0135, 0.6353], ["O", 0.0048, 0.6074, 0.3165], ["Be", 0.0584, 0.2513, 0.4005], ["O", 0.2194, 0.9701, 0.4486], ["Be", 0.9648, 0.0809, 0.6883], ["O", 0.3806, 0.3083, 0.6295], ["Be", 0.673, 0.8014, 0.4058], ["Be", 0.0574, 0.07, 0.7928], ["Be", 0.409, 0.3535, 0.322], ["O", 0.9179, 0.3414, 0.2699], ["O", 0.1227, 0.1228, 0.6583], ["Be", 0.2459, 0.4652, 0.3306], ["Be", 0.2969, 0.1069, 0.7951], ["Be", 0.7999, 0.7023, 0.4607], ["Be", 0.0391, 0.6945, 0.6765], ["Be", 0.4633, 0.0159, 0.8256], ["O", 0.3681, 0.2556, 0.4632], ["O", 0.0822, 0.4485, 0.8338], ["Be", 0.4541, 0.0005, 0.3182], ["O", 0.0032, 0.087, 0.4156], ["O", 0.8252, 0.2005, 0.8233], ["O", 0.3975, 0.7809, 0.736], ["O", 0.7991, 0.6027, 0.5222], ["Be", 0.8255, 0.2328, 0.6854], ["O", 0.1187, 0.0512, 0.527], ["O", 0.2248, 0.7607, 0.2415], ["O", 0.4818, 0.722, 0.5309], ["O", 0.2536, 0.3887, 0.7094], ["O", 0.8541, 0.1646, 0.3591], ["Be", 0.0393, 0.9398, 0.2827], ["O", 0.6492, 0.6764, 0.4455], ["Be", 0.6158, 0.9232, 0.2603], ["O", 0.313, 0.9168, 0.3625], ["Be", 0.5253, 0.8413, 0.7786], ["Be", 0.5539, 0.7307, 0.5922], ["Be", 0.9808, 0.0359, 0.4876], ["O", 0.6866, 0.3281, 0.5442], ["Be", 0.2975, 0.1097, 0.2571], ["O", 0.7359, 0.1868, 0.4565], ["O", 0.1154, 0.3162, 0.3344], ["Be", 0.0518, 0.5721, 0.8212], ["O", 0.3449, 0.1844, 0.8607], ["O", 0.584, 0.1184, 0.3532], ["O", 0.885, 0.0826, 0.5168], ["Be", 0.4569, 0.5795, 0.3938], ["Be", 0.5039, 0.2434, 0.8685], ["Be", 0.814, 0.9831, 0.2367], ["Be", 0.698, 0.8444, 0.6901], ["Be", 0.7961, 0.8834, 0.7955], ["Be", 0.6839, 0.5967, 0.5712], ["O", 0.9359, 0.9839, 0.2674], ["Be", 0.2621, 0.9153, 0.2423], ["O", 0.5237, 0.5157, 0.7422], ["Be", 0.1566, 0.4412, 0.5695], ["O", 0.1347, 0.9923, 0.7926], ["Be", 0.2365, 0.4741, 0.481], ["Be", 0.3246, 0.933, 0.6095], ["Be", 0.5551, 0.0977, 0.6776], ["Be", 0.683, 0.3812, 0.6645], ["O", 0.4003, 0.0533, 0.2593], ["Be", 0.5769, 0.5606, 0.672], ["Be", 0.3589, 0.4126, 0.7607], ["O", 0.1602, 0.9706, 0.2424], ["O", 0.1627, 0.804, 0.713], ["Be", 0.3774, 0.3895, 0.4942], ["O", 0.3867, 0.5164, 0.454], ["Be", 0.7462, 0.3177, 0.4836], ["O", 0.569, 0.1566, 0.8579], ["Be", 0.9324, 0.6109, 0.4755], ["Be", 0.6541, 0.6739, 0.7571], ["Be", 0.672, 0.1047, 0.8399], ["O", 0.8977, 0.6178, 0.7098], ["O", 0.2985, 0.8058, 0.5723], ["Be", 0.5292, 0.8662, 0.4288], ["Be", 0.3128, 0.5155, 0.6635], ["O", 0.7148, 0.7107, 0.6906], ["O", 0.932, 0.8649, 0.4646], ["O", 0.6481, 0.388, 0.447], ["O", 0.6982, 0.7429, 0.5759], ["Be", 0.1542, 0.6543, 0.2957], ["Be", 0.4587, 0.8406, 0.6756], ["O", 0.1727, 0.5614, 0.5177], ["O", 0.9034, 0.4582, 0.4664], ["Be", 0.7688, 0.2228, 0.2501], ["O", 0.2595, 0.6113, 0.3201], ["Be", 0.6932, 0.2425, 0.5951], ["Be", 0.9018, 0.4468, 0.3109], ["Be", 0.819, 0.4918, 0.7515], ["O", 0.1181, 0.7365, 0.8268], ["O", 0.069, 0.1976, 0.8282], ["Be", 0.5267, 0.6278, 0.4941], ["O", 0.3655, 0.2529, 0.7489], ["Be", 0.946, 0.6859, 0.5702], ["O", 0.5022, 0.307, 0.3508], ["Be", 0.4043, 0.4324, 0.5883], ["Be", 0.4117, 0.74, 0.3281], ["Be", 0.3229, 0.8764, 0.7274], ["Be", 0.9346, 0.6927, 0.3446], ["O", 0.0572, 0.7386, 0.5134], ["O", 0.1698, 0.4819, 0.6372], ["O", 0.5638, 0.2196, 0.6406], ["O", 0.778, 0.3747, 0.355], ["O", 0.5502, 0.3985, 0.8417], ["O", 0.6674, 0.3814, 0.7344], ["Be", 0.6517, 0.4336, 0.514], ["Be", 0.9642, 0.2644, 0.3132], ["O", 0.0972, 0.3646, 0.4484], ["O", 0.6864, 0.0934, 0.6945], ["O", 0.4179, 0.9566, 0.6662], ["O", 0.4193, 0.8779, 0.4648], ["O", 0.7389, 0.072, 0.2378], ["Be", 0.5006, 0.3062, 0.4191], ["Be", 0.791, 0.4658, 0.4096], ["O", 0.7289, 0.1208, 0.5839], ["O", 0.6843, 0.8325, 0.2526], ["Be", 0.3774, 0.3348, 0.8507], ["Be", 0.1556, 0.3588, 0.8317], ["Be", 0.1506, 0.6801, 0.5531], ["O", 0.7752, 0.7224, 0.8067], ["Be", 0.2509, 0.1114, 0.4828], ["O", 0.2991, 0.0553, 0.5975], ["O", 0.5017, 0.7418, 0.3832], ["O", 0.3169, 0.4202, 0.8267], ["O", 0.9805, 0.3505, 0.5602], ["Be", 0.8156, 0.6589, 0.6658], ["Be", 0.4215, 0.1983, 0.6181], ["Be", 0.8816, 0.1875, 0.5594], ["O", 0.8288, 0.7027, 0.2963], ["O", 0.58, 0.8468, 0.6423], ["Be", 0.7299, 0.1872, 0.3854], ["O", 0.477, 0.8738, 0.2906], ["O", 0.3024, 0.2473, 0.2742], ["O", 0.691, 0.9462, 0.4352], ["O", 0.9275, 0.7786, 0.6179], ["O", 0.6542, 0.268, 0.2539], ["O", 0.9646, 0.2343, 0.6897], ["O", 0.8712, 0.6364, 0.4119], ["Be", 0.2725, 0.2484, 0.6843], ["O", 0.0229, 0.6112, 0.6071], ["H", 0.5631, 0.1916, 0.2403], ["H", 0.2131, 0.2456, 0.2761], ["H", 0.7973, 0.6392, 0.2632], ["H", 0.3189, 0.7722, 0.2407], ["H", 0.6285, 0.491, 0.8498], ["H", 0.1378, 0.7726, 0.8667], ["H", 0.8551, 0.7118, 0.7975], ["H", 0.8425, 0.9443, 0.8903]]}, "definitions": "The barrier for holes is the channel's valence edge less the insulator's, and that for electrons is the insulator's conduction edge less the channel's. By our own rule, the glass's valence edge passes over one filled level for every 20 anions, which in oxides usually puts it 0.2 to 0.7 eV under the highest, and with nitrogen can put it further. Its conduction edge passes over up to as many empty levels that are spread over fewer than ten atoms.", "run_times": ["r²SCAN and HSE06 on the channel in our DFT code, 2 runs (3 to 12 atoms): 8 to 30 s each on 16 vCPUs (AMD EPYC, Intel Xeon).", "melt, quench and vibrations of the glass with PET-MAD, 6 runs (152 atoms): 3,662 to 5,825 s each on 4 vCPUs (AMD EPYC).", "r²SCAN relaxation of the glass in our DFT code, 6 runs (152 atoms): 61 to 230 s each on 16 vCPUs (AMD EPYC, Intel Xeon).", "levels of the glass in our DFT code, once with HSE06 and twice with dielectric-dependent PBE0, 6 runs (152 atoms): 126 to 235 s each on 16 vCPUs (AMD EPYC, Intel Xeon).", "melt and quench of the film with PET-MAD, 16 runs (180 atoms): 1,250 to 4,261 s each on 4 vCPUs (AMD EPYC, Intel Xeon).", "relaxation of the sheet on the film with PET-MAD and D3, 16 runs (216 atoms): 590 to 1,308 s each on 4 vCPUs (AMD EPYC, Intel Xeon).", "r²SCAN+rVV10 relaxation of the stack in our DFT code, 16 runs (216 atoms): 37 to 129 s each on 16 vCPUs (AMD EPYC, Intel Xeon)."]}